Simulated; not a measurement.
{"property": "how strain changes a point defect's energies", "host": "fcc Ir", "formula": "Ir", "defect": "Ta on a site of Ir", "symbol": "Ta_Ir", "method": "Plane-wave PAW DFT, in a supercell of 108 sites with 6×6×6 k-points, Methfessel–Paxton smearing of 0.2 eV and the defect's own symmetry, at 0 K and without vibrations, dispersion or spin–orbit coupling. It started on that site and was rattled and relaxed, and no other site was searched. PBEsol relaxed the atoms to 0.005 eV/Å without strain, and to 0.01 at each strain of the series. r²SCAN and RPBE each moved the atoms again, without strain. Each method has its own lattice and elastic constants, and its cutoff's middle is 390 eV in PBEsol, 570 eV in r²SCAN and 390 eV in RPBE. Each relaxed cell was searched for lower electronic states of that symmetry. A strained one starts from the unstrained structure and magnetic order, so another form may come lower under strain. Dipoles come from the stress less the perfect supercell's, averaged over the defect's own symmetry.", "known_error": "On about 4×4×4 k-points the main method (PBEsol, or RPBE in Fe, Co and Ni) missed 63 measured volumes of solutes and vacancies in elemental metals by just over 25% of their mean size on average, with every clear sign right, which narrowly fails a mark that was set beforehand. It was worst in iron and for both vacancies that were checked, whose contractions came out about twice the measured ones. No compound was checked. The series' departures from straight lines depend on the k-mesh, and are unsure.", "definitions": "Strain and stress are positive in tension. The conventional cell's a lies along x and its b in the plane of x and y, and tensors are listed as xx, yy, zz, yz, xz and xy. The elastic dipole is minus the formation energy's slope in the strain, with the atoms' chemical potentials fixed. The relaxation volume is that energy's slope in the pressure, where 1 Å³ is 6.24 meV/GPa. It's the crystal's change of volume at a fixed number of sites. An atom's listed neighbours are only its nearest, and may leave out bonds that are over about a tenth longer. Under biaxial strain the crystal is a film on the named plane with a free face, and under uniaxial stress a bar along the named direction with free sides, both by linear elasticity.", "notes": [], "host_crystal": {"space_group": "Fm-3m", "a_b_c_Å": {"PBEsol": [3.83, 3.83, 3.83], "r²SCAN": [3.845, 3.845, 3.845], "RPBE": [3.886, 3.886, 3.886]}, "volume_per_atom_Å3": {"PBEsol": 14.05, "r²SCAN": 14.21, "RPBE": 14.67}, "bulk_modulus_GPa": {"PBEsol": 387, "r²SCAN": 378, "RPBE": 332}, "elastic_constants_in_PBEsol_GPa": {"C11": 649, "C12": 257, "C44": 286}}, "structure_in_PBEsol": {"point_group_within_0.04_Å": "m-3m", "in_words": "One Ta has 12 Ir at 2.71 Å, and lies on a site of Ir, which in the perfect crystal has 12 neighbours at a mean 2.71 Å.", "nearest_atoms_Å": ["Ta 0.00 0.00 0.00", "Ir 1.92 1.92 0.00", "Ir 1.92 0.00 1.92", "Ir 1.92 0.00 -1.92", "Ir -1.92 1.92 0.00", "Ir -1.92 -1.92 0.00", "Ir 0.00 -1.92 -1.92", "Ir -1.92 0.00 1.92", "Ir 0.00 1.92 1.92", "Ir 0.00 -1.92 1.92", "Ir 1.92 -1.92 0.00", "Ir -1.92 0.00 -1.92", "Ir 0.00 1.92 -1.92"]}, "Bader_charges_and_volumes_in_PBEsol": "Ta +1.60 e and 10.9 Å³", "elastic_dipole_eV": {"PBEsol": [6.6, 6.6, 6.6, 0.0, 0.0, 0.0], "r²SCAN": [6.8, 6.8, 6.8, 0.0, 0.0, 0.0], "RPBE": [6.2, 6.2, 6.2, 0.0, 0.0, 0.0]}, "relaxation_volume_Å3": {"PBEsol": 2.7, "r²SCAN": 2.9, "RPBE": 3.0}, "slopes_of_the_formation_energy": {"meV_per_%_of_biaxial_strain": {"(1 1 1)": {"PBEsol": -99, "r²SCAN": -101, "RPBE": -92}}, "meV_per_%_of_strain_under_uniaxial_stress": {"[1 0 0]": {"PBEsol": -29, "r²SCAN": -30, "RPBE": -27}}}, "agreement_of_the_methods": "Each of the defect's volumes and slopes has 3 methods. Of the 3 that aren't close to zero, they agree on every sign, and their range is a median 8% of the largest size.", "series_in_PBEsol": {"hydrostatic_pressure": {"volume_change_%": [-1.5, 0.0, 1.5], "pressure_GPa": [6.04, 0.0, -5.57], "defect": {"change_in_formation_energy_meV": [101, 0, -98], "mean_distance_from_Ta_to_its_12_nearest_Ir_Å": [2.696, 2.71, 2.723]}}, "biaxial_strain_on_(1 1 1)": {"strain_%": [-2.0, -1.0, 0.0, 1.0, 2.0], "stress_GPa": [-19.63, -9.21, 0.0, 8.11, 15.22], "volume_change_per_unit_strain": 1.49, "defect": {"change_in_formation_energy_meV": [208, 101, 0, -97, -190], "mean_distance_from_Ta_to_its_12_nearest_Ir_Å": [2.683, 2.696, 2.71, 2.723, 2.736]}}, "uniaxial_stress_along_[1 0 0]": {"strain_%": [-1.0, 0.0, 1.0], "stress_GPa": [-5.1, 0.0, 4.96], "volume_change_per_unit_strain": 0.43, "defect": {"change_in_formation_energy_meV": [28, 0, -30], "mean_distance_from_Ta_to_its_12_nearest_Ir_Å": [2.706, 2.71, 2.714]}}}, "run_times": ["PBEsol relaxation, in the DFT code (108 atoms): 31 s on 32 vCPUs (AMD EPYC).", "PBEsol relaxation and search for lower states of the perfect supercell, in the DFT code (108 atoms): 84 s on 32 vCPUs (AMD EPYC).", "PBEsol relaxation and search for lower states, in the DFT code (108 atoms): 309 s on 32 vCPUs (AMD EPYC).", "PBEsol relaxations and searches for lower states under strain of the perfect supercell, in the DFT code, 3 runs (108 atoms): 140 to 717 s each on 32 vCPUs (AMD EPYC).", "PBEsol relaxations and searches for lower states under strain, in the DFT code, 3 runs (108 atoms): 682 to 1,835 s each on 32 vCPUs (AMD EPYC).", "r²SCAN relaxation and search for lower states of the perfect supercell, in the DFT code (108 atoms): 157 s on 32 vCPUs (AMD EPYC).", "r²SCAN relaxation and search for lower states, in the DFT code (108 atoms): 1,037 s on 32 vCPUs (AMD EPYC).", "RPBE relaxation and search for lower states of the perfect supercell, in the DFT code (108 atoms): 80 s on 32 vCPUs (AMD EPYC).", "RPBE relaxation and search for lower states, in the DFT code (108 atoms): 475 s on 32 vCPUs (AMD EPYC)."]}